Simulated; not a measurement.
{"formula": "Zr2NbGa2", "space_group": "P4/mbm", "property": "a calculation that gave no result", "of": {"calculation": "magnetocrystalline anisotropy", "settings": {"functional": "r2SCAN", "self-consistent": false}}, "method": {"name": "magnetocrystalline anisotropy, for the crystal as relaxed in r²SCAN", "program": "dft"}, "notes": ["The remaining notes are on the crystal's structure and ground state.", "r²SCAN can give a metal moments that are too large, or that the real one lacks, and can choose the wrong order."], "structure": {"cell": {"a": 7.15, "c": 3.702}, "sites": [["Zr", "4g", 0.1774, 0.6774, 0], ["Nb", "2b", 0, 0, 0.5], ["Ga", "4h", 0.3753, 0.8753, 0.5]], "relaxed_in": "r²SCAN", "starting_structure": "a calculated one from the Alexandria database"}, "ground_state": {"method": "r²SCAN", "program": "dft", "energy_above_hull_meV_per_atom": 50, "magnetic_order": "antiferromagnetic"}, "notes_on_the_results": {"notes": ["The anisotropy is not settled, since the spins' response to spin–orbit coupling could not be solved."]}, "run_times": {"this_calculation": ["r²SCAN single point with force-theorem magnetic anisotropy, stopped by an error (20 atoms, 108 k-points, spin-polarised): 2.2 min on 16 vCPUs (Intel Xeon)."]}}